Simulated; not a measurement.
{"material": "amorphous SiO₂/largely crystalline HfO₂ with an oxide layer of 75% Ta and 25% Al", "family": "dipole layers between amorphous silica and largely crystalline hafnia", "design": {"dopant": "Al", "codopant": "Ta", "share": 75}, "added_cations_1e14_per_cm2": {"Al": 1.81, "Ta": 5.44}, "method": "Learned potentials made this structure. NEP89 quenched the two films, and PET-MAD relaxed them, and then, with every mass set to 25 u, melted the middle of the stack at 5000 K, held it at 3200 K for 4.5 ps, cooled it to 1400 K in 9 ps and then to 100 K, and relaxed it. r²SCAN at 500 eV (PAW, Γ point, dipole correction) then relaxed it for up to 12 steps, towards 0.12 eV/Å. Atoms tagged 0 stayed where the potentials put them, and those tagged 2 moved as one body. The undoped stacks' and crystalline oxides' values were calculated beforehand in the DFT code, with the same PAW files. A threshold shift is the vacuum step of a blank, which is the same stack with a layer of HfO₂, less this stack's.", "check_against_measurements": "This method missed its check: for six elements, differences between mean shifts were 0.32 V off, where 0.25 was allowed and predicting no change gives 0.44. That supports a large change's direction, and not its size. The other quantities are unchecked. Measured with Al alone, in other stacks: +40 mV for each 10¹⁴/cm² (Suarez-Segovia et al., IEEE Electron Device Letters), and +0.12 V for 0.56 nm of its oxide (Zheng et al., IEEE Transactions on Electron Devices, 2022).", "limits": "There is no silicon channel, gate metal or fixed charge, and the layer was put at the interface by hand. The potentials have no explicit long-range electrostatics. PET-MAD's energies favour large dipoles more than r²SCAN's do, so it probably exaggerates differences between layers. The slab's free faces can set its gap. The melt's height is fixed by an assumed volume for each oxide, which the added thickness mostly repeats.", "note": "This is one small glass. Its step scatters from glass to glass by 0.6 to 1.2 V, depending on the layer, so only the mean of many is a prediction. A state's shares are as the DFT code divides it among the atoms, and another division would give other shares.", "zero_of_the_shifts": "The blank only adds HfO₂ to HfO₂, which should shift nothing, yet its vacuum step lies 0.26 ± 0.05 V from that of the stack with no layer, for an unknown cause. So the zero of these shifts is unsure by about that much, and those from the blank were mostly more negative than the measured ones.", "threshold_shift_of_all_cells_V": {"mean": 0.017, "standard_error": 0.079, "cells": 126, "mean_from_the_stack_with_no_layer": 0.278}, "r2SCAN": {"vacuum_step_hafnia_less_silica_eV": -1.682, "slab_gap_eV": 3.732, "highest_filled_state_shares": {"O": 0.94, "Si": 0.0, "Hf": 0.05, "Ta": 0.0, "Al": 0.0}, "lowest_empty_state_shares": {"O": 0.35, "Si": 0.01, "Hf": 0.04, "Ta": 0.6, "Al": 0.0}, "threshold_shift_V": 0.908, "largest_force_left_eV_per_angstrom": 0.069, "dopants": {"Al": {"effective_coordination_number": 3.97, "oxygen_bond_angstrom": 1.755, "share_of_its_oxygens_on_Si": 0.25, "share_of_its_oxygens_on_Hf": 0.5}, "Ta": {"effective_coordination_number": 4.55, "oxygen_bond_angstrom": 1.911, "share_of_its_oxygens_on_Si": 0.18, "share_of_its_oxygens_on_Hf": 0.45}}, "Si_O_Si_bridges": 44, "oxygens_on_one_Si": 8, "O_O_bonds": 0}, "structure_from_the_learned_potentials": {"cell_angstrom": [10.5, 10.5, 29.0], "elements": "O O O O O O Si O O O O Si O Si O O O O O O Si Si O O O Si O O Si Si O O Si O O O Si Si O O O Si O Si O Si O O O O O Si Si Si O O Si Si O Si O Si O Si O O O Si O O O Si O O O Hf O O O Hf Hf Hf O O O Hf Hf O O O O O O O O O O O Hf O O Hf O Hf O Hf O O Hf Hf O O Hf O O Hf Hf Hf O O O O O Hf Hf Hf O O O O O O Hf O O O Hf Hf O O Hf Hf O O O O O Ta O Ta Al O O O O O O O O Ta O O Ta O O O Al Ta Ta O", "tags": "10001101011011010100010001101011110100110100101110011000110110110010001012112222121121221212222111111221211221212112211222212111121221121112221211111111111111111111111111", "positions_angstrom": [[10.438, 5.367, 12.425], [0.661, 9.747, 7.982], [6.392, 0.08, 5.718], [7.056, 6.276, 7.607], [7.505, 0.75, 13.16], [6.685, 4.409, 9.591], [3.548, 4.322, 8.229], [9.298, 1.057, 11.391], [1.014, 5.761, 5.36], [0.98, 9.687, 10.512], [6.51, 7.576, 12.983], [2.032, 4.522, 5.658], [4.321, 6.778, 11.61], [7.094, 9.395, 9.755], [0.21, 8.219, 5.864], [8.92, 2.327, 9.332], [8.786, 9.761, 6.707], [3.649, 5.39, 9.434], [6.623, 9.384, 8.132], [3.448, 2.837, 8.877], [7.683, 5.137, 8.538], [5.317, 8.027, 11.969], [4.848, 4.446, 7.26], [6.923, 8.059, 5.782], [3.56, 4.6, 5.007], [10.262, 6.24, 9.337], [4.905, 4.192, 11.443], [0.083, 6.417, 7.771], [1.459, 10.467, 9.197], [8.781, 2.547, 7.732], [8.682, 9.077, 10.081], [2.437, 4.85, 11.738], [3.567, 9.63, 14.035], [4.497, 9.194, 12.744], [0.452, 0.403, 5.604], [0.326, 3.071, 11.383], [10.4, 6.648, 6.161], [6.131, 1.59, 6.285], [0.682, 5.005, 9.816], [5.983, 5.616, 14.635], [1.228, 3.154, 5.21], [0.897, 4.586, 11.359], [7.602, 1.926, 6.844], [0.953, 1.858, 6.17], [0.094, 7.404, 10.374], [5.069, 4.354, 5.653], [8.703, 5.904, 9.529], [6.034, 8.458, 10.562], [7.114, 2.697, 11.582], [2.431, 1.623, 6.78], [10.278, 2.245, 7.225], [10.151, 2.001, 10.381], [7.681, 1.182, 11.576], [3.51, 1.493, 7.972], [5.62, 2.829, 5.333], [5.017, 1.381, 7.438], [7.037, 6.151, 13.526], [6.497, 4.136, 11.192], [8.871, 6.285, 5.674], [3.822, 5.337, 11.058], [0.877, 1.451, 9.495], [7.275, 6.494, 6.016], [7.182, 5.188, 12.207], [10.117, 8.846, 10.942], [2.263, 4.556, 7.27], [8.531, 4.134, 7.6], [6.876, 0.372, 10.44], [10.399, 9.663, 6.537], [6.222, 5.468, 5.261], [3.064, 0.186, 8.781], [9.981, 9.01, 12.526], [7.186, 9.444, 6.597], [8.872, 3.322, 14.035], [3.983, 10.217, 23.981], [7.002, 3.941, 19.708], [9.172, 7.211, 19.773], [9.22, 2.571, 21.98], [7.48, 7.777, 23.936], [7.485, 10.22, 23.984], [5.731, 3.818, 23.564], [5.615, 5.592, 19.608], [7.482, 1.16, 22.459], [0.567, 0.737, 20.37], [7.615, 1.341, 20.336], [3.981, 2.524, 23.931], [2.408, 0.601, 19.246], [3.986, 6.405, 22.458], [9.232, 0.041, 22.17], [0.021, 8.836, 19.427], [3.98, 4.968, 23.989], [7.798, 9.051, 19.874], [2.226, 2.564, 21.978], [0.486, 4.964, 23.993], [9.228, 7.818, 21.978], [5.734, 0.042, 22.166], [9.487, 1.903, 18.581], [7.351, 6.464, 20.389], [5.632, 2.606, 17.518], [2.251, 4.134, 19.9], [6.358, 0.495, 15.767], [6.226, 8.29, 16.674], [5.735, 9.07, 23.556], [5.728, 2.568, 21.976], [4.152, 7.471, 16.837], [7.481, 4.969, 23.993], [9.282, 0.072, 19.624], [4.238, 1.104, 20.317], [0.476, 2.522, 23.934], [9.23, 3.819, 23.568], [5.649, 9.213, 20.097], [5.734, 5.289, 22.174], [3.378, 9.301, 19.953], [7.482, 6.408, 22.464], [5.24, 7.719, 18.991], [2.264, 7.915, 17.785], [2.236, 9.066, 23.556], [0.486, 6.402, 22.461], [5.733, 2.345, 19.573], [8.918, 10.004, 17.462], [2.242, 7.814, 21.972], [7.475, 2.526, 23.936], [3.99, 7.775, 23.929], [9.234, 5.292, 22.181], [2.246, 7.654, 19.833], [3.982, 1.156, 22.456], [5.932, 4.461, 16.239], [0.582, 6.576, 20.383], [2.334, 2.468, 18.945], [0.954, 0.083, 17.633], [0.491, 7.773, 23.928], [8.448, 1.877, 16.237], [2.234, 5.286, 22.171], [9.233, 9.071, 23.561], [3.604, 0.616, 17.419], [3.525, 3.275, 16.036], [0.484, 10.213, 23.987], [9.09, 3.38, 19.905], [0.32, 8.61, 17.217], [0.408, 3.814, 20.45], [2.23, 0.038, 22.167], [0.481, 1.154, 22.461], [2.232, 3.818, 23.564], [1.922, 4.985, 18.114], [5.735, 7.817, 21.972], [5.996, 2.848, 14.852], [2.045, 9.673, 13.613], [3.639, 6.26, 20.312], [6.998, 9.862, 17.097], [1.306, 4.377, 14.407], [1.992, 4.527, 16.226], [0.362, 9.525, 13.969], [4.442, 3.912, 19.885], [0.215, 8.428, 15.345], [10.439, 5.356, 16.102], [9.28, 7.319, 17.698], [0.834, 2.806, 16.507], [3.146, 5.992, 15.932], [3.868, 8.646, 15.319], [3.973, 0.65, 14.585], [10.29, 1.344, 16.646], [5.157, 5.663, 17.636], [10.357, 0.512, 14.967], [4.452, 1.597, 16.156], [7.753, 4.757, 16.653], [8.537, 6.18, 14.198], [9.24, 5.183, 18.964], [9.136, 5.591, 17.265], [7.606, 1.985, 14.598], [9.96, 4.875, 14.186], [6.043, 0.031, 18.555]]}, "structure_after_r2SCAN": {"cell_angstrom": [10.5, 10.5, 29.0], "elements": "O O O O O O Si O O O O Si O Si O O O O O O Si Si O O O Si O O Si Si O O Si O O O Si Si O O O Si O Si O Si O O O O O Si Si Si O O Si Si O Si O Si O Si O O O Si O O O Si O O O Hf O O O Hf Hf Hf O O O Hf Hf O O O O O O O O O O O Hf O O Hf O Hf O Hf O O Hf Hf O O Hf O O Hf Hf Hf O O O O O Hf Hf Hf O O O O O O Hf O O O Hf Hf O O Hf Hf O O O O O Ta O Ta Al O O O O O O O O Ta O O Ta O O O Al Ta Ta O", "tags": "10001101011011010100010001101011110100110100101110011000110110110010001012112222121121221212222111111221211221212112211222212111121221121112221211111111111111111111111111", "positions_angstrom": [[10.403, 5.319, 12.343], [0.661, 9.747, 7.982], [6.392, 0.08, 5.718], [7.056, 6.276, 7.607], [7.433, 0.427, 12.973], [6.687, 4.336, 9.544], [3.548, 4.322, 8.229], [9.287, 0.939, 11.32], [1.014, 5.761, 5.36], [0.97, 9.646, 10.488], [6.564, 7.391, 12.978], [2.032, 4.522, 5.658], [4.425, 6.569, 11.611], [7.136, 9.251, 9.692], [0.21, 8.219, 5.864], [8.909, 2.304, 9.329], [8.786, 9.761, 6.707], [3.639, 5.382, 9.43], [6.623, 9.384, 8.132], [3.448, 2.837, 8.877], [7.683, 5.137, 8.538], [5.416, 7.824, 11.905], [4.848, 4.446, 7.26], [6.923, 8.059, 5.782], [3.56, 4.6, 5.007], [10.275, 6.149, 9.31], [4.861, 3.982, 11.346], [0.083, 6.417, 7.771], [1.469, 10.45, 9.194], [8.781, 2.547, 7.732], [8.736, 8.958, 9.905], [2.418, 4.759, 11.695], [3.473, 9.24, 13.812], [4.532, 8.984, 12.589], [0.452, 0.403, 5.604], [0.274, 2.995, 11.412], [10.4, 6.648, 6.161], [6.131, 1.59, 6.285], [0.644, 4.867, 9.765], [5.829, 5.341, 14.475], [1.228, 3.154, 5.21], [0.879, 4.499, 11.319], [7.602, 1.926, 6.844], [0.953, 1.858, 6.17], [0.213, 7.316, 10.293], [5.069, 4.354, 5.653], [8.705, 5.879, 9.543], [6.16, 8.244, 10.515], [7.06, 2.515, 11.511], [2.431, 1.623, 6.78], [10.278, 2.245, 7.225], [10.134, 1.942, 10.366], [7.668, 1.018, 11.457], [3.51, 1.493, 7.972], [5.62, 2.829, 5.333], [5.017, 1.381, 7.438], [6.976, 5.912, 13.478], [6.457, 3.961, 11.112], [8.871, 6.285, 5.674], [3.827, 5.193, 11.034], [0.88, 1.429, 9.497], [7.275, 6.494, 6.016], [7.147, 4.998, 12.132], [10.13, 8.731, 10.812], [2.263, 4.556, 7.27], [8.531, 4.134, 7.6], [6.872, 0.221, 10.334], [10.399, 9.663, 6.537], [6.222, 5.468, 5.261], [3.064, 0.186, 8.781], [9.834, 8.807, 12.369], [7.186, 9.444, 6.597], [8.738, 2.998, 13.808], [3.768, 9.652, 23.654], [6.806, 3.414, 19.452], [8.954, 6.688, 19.452], [9.004, 2.005, 21.652], [7.264, 7.212, 23.608], [7.27, 9.654, 23.656], [5.515, 3.253, 23.236], [5.41, 5.055, 19.332], [7.266, 0.594, 22.131], [0.357, 0.186, 20.063], [7.384, 0.775, 20.015], [3.765, 1.959, 23.603], [2.208, 0.059, 18.95], [3.77, 5.839, 22.13], [9.017, -0.525, 21.842], [-0.176, 8.288, 19.126], [3.764, 4.402, 23.662], [7.593, 8.519, 19.547], [2.01, 1.999, 21.651], [0.27, 4.398, 23.666], [9.012, 7.253, 21.65], [5.519, -0.524, 21.839], [9.313, 1.387, 18.31], [7.137, 5.938, 20.065], [5.493, 2.131, 17.251], [2.059, 3.61, 19.633], [6.156, 0.064, 15.498], [6.116, 7.775, 16.366], [5.519, 8.504, 23.228], [5.513, 2.002, 21.648], [4.011, 7.003, 16.561], [7.265, 4.403, 23.666], [9.076, -0.473, 19.316], [4.098, 0.494, 19.989], [0.26, 1.956, 23.606], [9.014, 3.253, 23.24], [5.39, 8.75, 19.753], [5.518, 4.723, 21.846], [3.141, 8.759, 19.667], [7.267, 5.842, 22.136], [4.976, 7.249, 18.647], [2.083, 7.412, 17.477], [2.021, 8.501, 23.229], [0.271, 5.836, 22.133], [5.554, 1.82, 19.279], [8.779, 9.505, 17.158], [2.026, 7.248, 21.644], [7.259, 1.96, 23.609], [3.774, 7.209, 23.602], [9.018, 4.726, 21.854], [2.031, 7.095, 19.505], [3.767, 0.59, 22.128], [5.729, 4.017, 15.944], [0.371, 6.028, 20.063], [2.156, 1.932, 18.722], [0.795, -0.441, 17.376], [0.275, 7.207, 23.6], [8.329, 1.362, 15.969], [2.018, 4.721, 21.843], [9.018, 8.505, 23.234], [3.42, 0.143, 17.158], [3.391, 2.837, 15.821], [0.268, 9.648, 23.659], [8.902, 2.877, 19.602], [0.134, 8.094, 16.929], [0.205, 3.297, 20.171], [2.015, -0.527, 21.84], [0.266, 0.588, 22.133], [2.016, 3.252, 23.236], [1.768, 4.512, 17.872], [5.52, 7.251, 21.644], [5.808, 2.443, 14.581], [1.973, 9.153, 13.327], [3.443, 5.719, 20.007], [6.858, 9.364, 16.743], [1.149, 3.892, 14.168], [1.859, 4.057, 15.984], [0.31, 9.121, 13.771], [4.25, 3.366, 19.605], [0.109, 7.943, 15.06], [10.324, 4.898, 15.892], [9.067, 6.814, 17.376], [0.717, 2.346, 16.317], [3.003, 5.523, 15.656], [3.767, 8.244, 15.085], [3.748, 0.276, 14.349], [10.181, 0.874, 16.413], [4.976, 5.154, 17.381], [10.352, 0.084, 14.743], [4.301, 1.134, 15.926], [7.575, 4.181, 16.354], [8.434, 5.85, 14.217], [9.027, 4.666, 18.641], [8.922, 5.092, 16.948], [7.478, 1.669, 14.374], [9.854, 4.537, 13.975], [5.856, -0.52, 18.184]]}, "run_times": ["melt and quench of 2 cells with the learned potential PET-MAD, 64 runs (170 atoms): 2,696 to 5,265 s each on 4 vCPUs (AMD EPYC, Intel Xeon).", "r²SCAN relaxation, 128 runs (170 atoms): 122 to 1,030 s each on 16 vCPUs (AMD EPYC, Intel Xeon).", "HSE06 single point, 4 runs (170 atoms): 577 to 1,175 s each on 16 vCPUs (Intel Xeon)."]}